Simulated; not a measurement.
{"formula": "CuAu8In2", "space_group": "C2/m", "property": "plasma frequency and Fermi velocity", "method": {"name": "r²SCAN", "program": "The DFT code and BoltzTraP2 26.3.1", "known_error": "In our tests on 28 metals, its plasma frequencies missed the measured ones by 13% in the median and were mostly too high, most of all in the magnets Fe and FeSn, at 1.7 and 2.6 times the measured."}, "notes": ["BoltzTraP2 interpolated the bands from 6620 irreducible k-points. The sums over the Fermi surface are at 300 K, without spin–orbit coupling. The plasma frequency is Drude's, unscreened. All electrons are taken to have one mean free path λ, which isn't calculated. Correlations that make electrons heavier are left out."], "values": {"plasma_frequency_eV": 6.99, "rms_fermi_velocity_1e5_m_per_s": 11.2, "resistivity_times_mean_free_path_1e-16_ohm_m2": 11.9, "lowest_plasma_frequency_eV": 6.34, "highest_plasma_frequency_eV": 7.8, "resistivity_times_mean_free_path_along_best_axis_1e-16_ohm_m2": 9.77, "resistivity_times_mean_free_path_along_worst_axis_1e-16_ohm_m2": 13.8}, "structure": {"cell": {"a": 15.381, "b": 4.339, "c": 5.921, "beta": 97.8}, "sites": [["Cu", "2a", 0, 0, 0], ["Au", "4i", 0.0815, 0, 0.4217], ["Au", "4i", 0.1628, 0, 0.8766], ["Au", "4i", 0.2631, 0, 0.3445], ["Au", "4i", 0.4604, 0, 0.2559], ["In", "4i", 0.3546, 0, 0.8182]], "relaxed_in": "r²SCAN", "starting_structure": "a calculated one from the Alexandria database"}, "ground_state": {"method": "r²SCAN", "program": "dft", "energy_above_hull_meV_per_atom": 21, "magnetic_order": "none"}, "notes_on_the_results": {"notes": ["The plasma frequency is 7.80 eV along b, 6.74 at 21° from c and 6.34 at 7° from [101], with a root mean square of 6.99. On their own k-mesh, these sums have 0.27 states per eV and atom at the Fermi level.", "The resistivity times λ is 9.77 × 10⁻¹⁶ Ω m² along b, 12.9 at 30° from [10−1] and 13.8 at 18° from [101], with a harmonic mean of 11.9."]}, "run_times": {"this_property": ["r²SCAN single point with band energies, 18 runs (11 atoms, 240 k-points): from 11 s (bands at 328 k-points) to 30 s (bands at 827 k-points) on 16 vCPUs, summing to 6.5 min.", "BoltzTraP2, band interpolation and Boltzmann transport, 4 runs (11 atoms, 6 bands): from 12 s (113 irreducible k-points) to 23 s (2,300 irreducible k-points) on 4 vCPUs (AMD EPYC), summing to 61 s.", "BoltzTraP2, band interpolation and Boltzmann transport (11 atoms, 6 bands, 6,620 irreducible k-points): 2.1 min on 32 vCPUs (Intel Xeon).", "Together these used 2.9 vCPU-hours."]}}